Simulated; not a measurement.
{"formula": "BaZrTeO6", "space_group": "P-31c", "property": "dielectric response", "method": {"name": "r²SCAN perturbation theory, at 0 K", "program": "dft", "known_error": "In our tests against measurements, in r²SCAN, electronic permittivities under 5, in transition metals' compounds, were typically 10% off (4 crystals), and static ones under 20 were 4% off (85, mostly measured at room temperature)."}, "notes": ["The indices and the reflectance, at normal incidence, hold well below the gap and above the vibrations, and the polarisability is by Clausius and Mossotti's relation. A single permittivity is a mean over directions, and the single index and the reflectance follow from the mean electronic permittivity. The principal indices are listed lowest first, and the birefringence is their spread.", "Tensors have x along a and y in the plane of a and b, and a Born tensor is that of the atom at its site's listed position, with a row for each direction of the field.", "The listed frequencies are harmonic, at Γ and transverse, with each degenerate set given once. Stability away from Γ wasn't calculated.", "The values leave out spin–orbit coupling.", "The remaining notes are on the crystal's structure and ground state.", "The gap in r²SCAN is typically 20 to 30% too narrow, by our tests."], "structure": {"cell": {"a": 5.452, "c": 11.33}, "sites": [["Ba", "2b", 0, 0, 0], ["Zr", "2c", "1/3", "2/3", 0.25], ["Te", "2d", "2/3", "1/3", 0.25], ["O", "12i", 0.0236, 0.3977, 0.6527]], "relaxed_in": "r²SCAN", "starting_structure": "a calculated one from the Alexandria database"}, "values": {"static_permittivity": 11.5, "electronic_permittivity": 3.38, "ionic_permittivity": 8.16, "refractive_index": 1.84, "principal_refractive_indices": [1.708, 1.9, 1.9], "birefringence": 0.192, "reflectance_below_the_gap": 0.087, "electronic_polarisability_Å3_per_formula_unit": 15.4, "static_permittivity_tensor": [[12.3, 0, 0], [0, 12.3, 0], [0, 0, 9.94]], "electronic_permittivity_tensor": [[3.61, 0, 0], [0, 3.61, 0], [0, 0, 2.92]], "born_charges_e": [{"site": "Ba", "mean": 2.84, "tensor": [[2.57, 0, 0], [0, 2.57, 0], [0, 0, 3.38]]}, {"site": "Zr", "mean": 4.66, "tensor": [[5.56, 0, 0], [0, 5.56, 0], [0, 0, 2.85]]}, {"site": "Te", "mean": 4.83, "tensor": [[5.61, 0, 0], [0, 5.61, 0], [0, 0, 3.28]]}, {"site": "O", "mean": -2.06, "tensor": [[-2.74, -0.56, 0.34], [-0.49, -1.84, -0.37], [0.28, -0.44, -1.59]]}], "infrared_active_frequencies_cm-1": [76, 89, 93, 133, 177, 223, 283, 328, 430, 490, 522, 545, 594, 634], "permittivity_that_each_adds": [0.0, 1.74, 1.89, 0.11, 0.0, 0.07, 1.5, 0.31, 1.26, 0.61, 0.27, 0.13, 0.15, 0.12], "other_optical_frequencies_cm-1": [59, 87, 120, 140, 190, 234, 261, 276, 286, 333, 438, 491, 551, 556, 636, 637, 641, 674, 686, 687], "highest_polar_longitudinal_frequency_cm-1": 706}, "ground_state": {"method": "r²SCAN", "program": "dft", "energy_above_hull_meV_per_atom": 12, "magnetic_order": "none"}, "notes_on_the_results": {"notes": ["Of the 8.16 that the ions add to the mean permittivity, 1.89 comes from the vibration at 93 cm⁻¹ (kinetic energy 69% Ba, 12% Te and 11% O), 1.74 from that at 89 cm⁻¹ (37% Ba, 29% O and 27% Te) and 1.50 from that at 283 cm⁻¹ (57% Zr and 36% O). The polar vibrations' mean frequency, weighted by what each adds and taken over inverse squares, is 130 cm⁻¹.", "The lowest optical vibration's kinetic energy is 41% Te, 30% O and 29% Zr, and the highest one's 100% O.", "The structure's symmetry forbids piezoelectricity."]}, "run_times": {"this_property": ["r²SCAN DFPT Γ-point phonons, permittivity and Born charges with their ground state (18 atoms, 48 k-points, further k-points of its own for the field's response): 43 s on 16 vCPUs (AMD EPYC)."]}}